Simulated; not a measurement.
{"formula": "TiNiSn", "space_group": "F-43m", "property": "an error bar on a formation energy", "method": {"name": "BEEF-vdW's ensemble, starting from the crystal as relaxed in r²SCAN", "program": "VASP 6.6.1", "settings": {"compare": "elements"}, "run_in": "BEEF-vdW", "as_run": ["Energies in BEEF-vdW, by VASP. Each spread is one standard deviation over its ensemble of functionals, with the structures and densities held.", "The crystal was relaxed again in BEEF-vdW, without spin, as its ground state had no moments, and its volume grew by 3.4%."], "by_quantity": ["formation energy: BEEF-vdW, with its ensemble's spread"], "in_general": "The crystal, its elements and competing phases are relaxed in BEEF-vdW, a trained functional with an ensemble of variants (Wellendorff et al., 2012). Of our 124 nonmagnetic compounds, 65% had a measured enthalpy within one spread. BEEF-vdW's formation enthalpies were 0.18 eV per atom too shallow for insulators, 0.12 for carbides, nitrides and borides, and about right for intermetallics. The spread misses errors that all variants share, as in NiO. VASP gives the energies, their parts, forces and stresses, and ASE makes the ensemble's members from the parts. Our own scripts step the structures to their minima, take differences between phases, and work out the members' spread and shares."}, "notes": ["Energies in BEEF-vdW, by VASP. Each spread is one standard deviation over its ensemble of functionals, with the structures and densities held.", "It wasn't set against any competing phase."], "structure": {"cell": {"a": 5.905}, "sites": [["Ti", "4a", 0, 0, 0], ["Ni", "4c", 0.25, 0.25, 0.25], ["Sn", "4b", 0.5, 0.5, 0.5]], "relaxed_in": "r²SCAN", "starting_structure": "a calculated one from the Materials Project"}, "values": {"formation_energy_in_BEEF-vdW_in_eV_per_atom": -0.474, "spread_of_the_formation_energy_over_BEEF-vdW's_ensemble_in_eV_per_atom": 0.111}, "notes_on_the_results": {"notes": ["The crystal was relaxed again in BEEF-vdW, without spin, as its ground state had no moments, and its volume grew by 3.4%.", "Formation energy: −0.474 eV per atom, with a spread of 0.111, from hcp Ti (space group P6_3/mmc), ferromagnetic fcc Ni (space group Fm-3m) and grey Sn (space group Fd-3m)."], "on_the_method": {"uncertainty_of_the_calculation": {"formation energy": "0.11 eV per atom"}}}, "run_times": {"this_calculation": ["VASP, BEEF-vdW single point, 3 runs (3 atoms): from 14 s (5×5×5 k-mesh, light settings) to 25 s (7×7×7 k-mesh) on 16 vCPUs, summing to 63 s.", "The learned potential PET-OMat, finite-difference Hessian to precondition DFT's relaxation (3 atoms): 8 s on 4 vCPUs (AMD EPYC).", "VASP, BEEF-vdW relaxation (3 atoms, 6×6×6 k-mesh, 3 steps): 54 s on 16 vCPUs (AMD EPYC).", "VASP, BEEF-vdW single point with its error ensemble, 4 runs: from 24 s (3 atoms, 7×7×7 k-mesh) to 40 s (1 atom, 21×21×21 k-mesh, spin-polarised) on 16 vCPUs (AMD EPYC), summing to 2.1 min.", "Together these used 65 vCPU-minutes."]}}